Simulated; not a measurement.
{"formula": "Ca2Bi2Se5", "space_group": "P-3m1", "property": "dielectric response", "method": {"name": "r²SCAN perturbation theory for the field, and r²SCAN+rVV10 finite displacements for the vibrations, at 0 K", "program": "dft", "known_error": "In our tests of r²SCAN on salts of Pb or Bi, without spin–orbit coupling, the static permittivity was typically 17% from the measured one and up to 68% (12 crystals), and no electronic permittivity under 10 was compared with a measurement."}, "notes": ["The indices and the reflectance, at normal incidence, hold well below the gap and above the vibrations, and the polarisability is by Clausius and Mossotti's relation. A single permittivity is a mean over directions, and the single index and the reflectance follow from the mean electronic permittivity. The principal indices are listed lowest first, and the birefringence is their spread.", "Tensors have x along a and y in the plane of a and b, and a Born tensor is that of the atom at its site's listed position, with a row for each direction of the field. An element's sites are numbered in the structure's order.", "The listed frequencies are harmonic, at Γ and transverse, with each degenerate set given once. Stability away from Γ wasn't calculated.", "The remaining notes are on the crystal's structure and ground state.", "The ground state's two gaps alone don't show whether spin–orbit coupling has inverted the bands.", "Without spin–orbit coupling, the gap in r²SCAN+rVV10 of a compound of Pb, Bi or Po can be far wider than the real one, as it is in PbTe and Bi₂Te₃.", "With spin–orbit coupling a gap in r²SCAN+rVV10 is usually too narrow, unless the bands are inverted, so it needn't be nearer the real one than the gap without."], "caution": "Some of these results are doubtful; see the notes after them.", "values": {"static_permittivity": 28.3, "electronic_permittivity": 9.14, "ionic_permittivity": 19.1, "refractive_index": 3.02, "principal_refractive_indices": [2.678, 3.183, 3.183], "birefringence": 0.505, "reflectance_below_the_gap": 0.253, "electronic_polarisability_Å3_per_formula_unit": 43.6, "static_permittivity_tensor": [[36.5, 0, 0], [0, 36.5, 0], [0, 0, 11.7]], "electronic_permittivity_tensor": [[10.1, 0, 0], [0, 10.1, 0], [0, 0, 7.17]], "born_charges_e": [{"site": "Ca", "mean": 2.58, "tensor": [[2.35, 0, 0], [0, 2.35, 0], [0, 0, 3.05]]}, {"site": "Bi", "mean": 4.46, "tensor": [[5.71, 0, 0], [0, 5.71, 0], [0, 0, 1.95]]}, {"site": "Se1", "mean": -2.68, "tensor": [[-2.44, 0, 0], [0, -2.44, 0], [0, 0, -3.16]]}, {"site": "Se2", "mean": -2.41, "tensor": [[-3.31, 0, 0], [0, -3.31, 0], [0, 0, -0.6]]}, {"site": "Se3", "mean": -3.29, "tensor": [[-3.53, 0, 0], [0, -3.53, 0], [0, 0, -2.82]]}], "infrared_active_frequencies_cm-1": [51, 91, 107, 136, 158, 176, 184, 226], "permittivity_that_each_adds": [9.53, 0.18, 5.21, 1.1, 0.28, 0.37, 1.75, 0.69], "other_optical_frequencies_cm-1": [26, 45, 85, 136, 145, 173, 184, 258], "highest_polar_longitudinal_frequency_cm-1": 264}, "structure": {"cell": {"a": 4.163, "c": 16.638}, "sites": [["Ca", "2d", "1/3", "2/3", 0.1027], ["Bi", "2c", 0, 0, 0.3227], ["Se", "1a", 0, 0, 0], ["Se", "2d", "1/3", "2/3", 0.4147], ["Se", "2d", "1/3", "2/3", 0.7955]], "relaxed_in": "r²SCAN+rVV10", "starting_structure": "a calculated one, made by putting other elements into a structure from the Materials Project or the Crystallography Open Database and relaxing it with the learned potential PET-OMat"}, "ground_state": {"method": "r²SCAN+rVV10", "program": "dft", "energy_above_hull_meV_per_atom": 15, "magnetic_order": "none"}, "notes_on_the_results": {"notes": ["The least direct gap is only 1.20 eV in r²SCAN+rVV10, whose gaps are usually too narrow, and spin–orbit coupling is left out, so the electronic permittivity and the figures that follow from it may be far off.", "Of the 19.1 that the ions add to the mean permittivity, 9.53 comes from the vibration at 51 cm⁻¹ (kinetic energy 45% Se, 37% Bi and 19% Ca), 5.21 from that at 107 cm⁻¹ (87% Se) and 1.75 from that at 184 cm⁻¹ (68% Ca and 32% Se). The polar vibrations' mean frequency, weighted by what each adds and taken over inverse squares, is 67 cm⁻¹.", "The lowest optical vibration's kinetic energy is 76% Bi and 23% Se, and the highest one's 87% Ca and 13% Se.", "Spin–orbit coupling more than halves the gap in r²SCAN+rVV10, so these values, which leave it out, may be far off.", "The structure's symmetry forbids piezoelectricity."]}, "run_times": {"this_property": ["r²SCAN+rVV10 finite-difference Γ-point phonons with their ground state (9 atoms, 144 k-points): 80 s on 16 vCPUs (Intel Xeon).", "r²SCAN DFPT permittivity and Born charges with their ground state (9 atoms, 144 k-points, further k-points of its own for the field's response): 68 s on 4 vCPUs (Intel Xeon 6975P-C).", "Together these used 26 vCPU-minutes."]}}